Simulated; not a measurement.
{"formula": "Cs", "space_group": "Im-3m", "property": "the elastic constants, and the bulk, shear and Young's moduli", "method": {"name": "small strains, starting from the crystal as relaxed in revPBE+D3", "program": "our DFT code", "run_in": "revPBE+D3", "as_run": ["Our DFT code strained the relaxed crystal, in revPBE+D3."], "by_quantity": ["elastic constant C₁₁, elastic constant C₁₂, elastic constant C₁₃, elastic constant C₃₃, elastic constant C₄₄, elastic constant C₆₆: revPBE+D3; from a calculation that gave no moduli"], "in_general": "The cell is strained slightly along each independent direction, its atoms are relaxed, and the elastic constants are read from the stresses, in the ground state's own method and magnetic order. The moduli are Hill's means for a dense polycrystal at 0 K. They say how a perfect crystal gives at first, and nothing of when it yields or breaks. Our DFT code, VASP or ABINIT gives the forces and stresses, and our own scripts fit the constants to them. Outside our DFT code they also relax the atoms, and they correct VASP's stress for its cutoff."}, "notes": ["Our DFT code strained the relaxed crystal, in revPBE+D3."], "caution": "Some of these results are doubtful; see the notes after them.", "structure": {"cell": {"a": 6.178}, "sites": [["Cs", "2a", 0, 0, 0]], "relaxed_in": "revPBE+D3", "starting_structure": "a measured one from the Crystallography Open Database"}, "values": {"bulk_modulus_in_GPa": null, "shear_modulus_in_GPa": null, "Young's_modulus_in_GPa": null}, "notes_on_the_results": {"notes": ["Elastic constants in GPa (atoms relaxed under strains of about 2%): C₁₁ = 2.2, C₁₂ = 1.8, C₄₄ = 1.5.", "Hill's mean would give a bulk modulus of 1.9 GPa and a shear modulus of 0.7 GPa. Those may be far off, and don't count as results, since a strain in the proportions ε₁ = ε₂ = −0.5, ε₃ = 1 costs too little to tell whether the crystal is mechanically stable."]}, "run_times": {"this_calculation": ["Our DFT code, revPBE+D3 relaxation in a fixed cell for the elastic constants, 2 runs (1 atom, 15×15×15 k-mesh, 1 step): 7 s each on 4 vCPUs (AMD EPYC)."]}}